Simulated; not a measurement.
{"what": "Modifying a surface, as before an etch: OH replaced by F, on hydroxylated monoclinic HfO₂(001), with 7.6 bridging OH per nm²", "coverage": "2 exchanges in the cell, which is 1.9 per nm², or 1/2 for each (1×1) cell of the unreconstructed face", "series": "The coverage changes, through 1, 2, 4, 6 and 8 in the cell.", "method": "Plane-wave PAW DFT in our DFT code, with a smooth cutoff centred on 570 eV, a Γ-centred 2×2 mesh, a dipole correction, and Gaussian smearing of 0.02 eV, extrapolated to zero. Slabs and gases were relaxed in r²SCAN+rVV10. RPBE, rev-vdW-DF2 and HSE06 are single points on the r²SCAN+rVV10 structures and lattice, and of those only rev-vdW-DF2 has dispersion. The cell keeps the untreated lattice, so a modified layer can be strained. Energies have no zero-point, thermal or spin–orbit terms, and none is a barrier. Each slab's energy had a search for lower electronic states, spin-polarised ones included (a lighter one in HSE06). Each gas is the lowest of a few shapes, in each functional's own lowest spin, which needn't be the measured ground state.", "starting_surface": "Hf₃₂H₁₆O₇₂, over 105.5 Å². The slab was cut from the bulk crystal, with 4 trilayers, of which the lowest is held. Water was split on it, at places that were sought with the learned potential PET-MAD and ranked in r²SCAN+rVV10. Its back has the same ending, which is held too.", "search": "Basin hopping with short anneals, on the learned potentials PET-MAD-XS and PET-MAD-S (1.6), which have no spin, tried 6,666 structures, with the added atoms on the surface, in its bonds and beneath it. The lowest structures on like materials and with other added elements were also tried here, first on a learned potential. The surface's own atoms could move, but none was added or lost beyond the exchange, which fixes only the net composition. A structure didn't count if a molecule had come off (but for a hydride that hydrogen bonds hold), if two like added atoms had bonded, if one lay among the held atoms, or if it stood over 6 Å above the starting top. DFT calculated 16 of them and relaxed 12, with PET-MAD-S choosing the optimiser's steps. The lowest in this cell needn't be the real surface's form, nor one that it can reach.", "known_errors": "This surface's values haven't been checked against measurements. On elemental metals, r²SCAN+rVV10 overbound 14 measured adatoms by a mean 12% of their bonds (0.41 eV), and RPBE erred by 5%. Against nine measured enthalpies of reactions among main-group gases, the bare electronic energies were off by a mean 2% (0.16 eV) in r²SCAN+rVV10, 8% in RPBE, 5% in rev-vdW-DF2 and 2% in HSE06. Against four of tungsten's fluorides, which also lack spin–orbit coupling, r²SCAN+rVV10 overbound by a mean 7% (0.9 eV). Removal energies haven't been checked against measurements, and aren't etch rates. They can jump by several eV between coverages, with how well the hole heals. Of about 1,600 whose remaining atoms another calculation also reached, a fifth were over 10% lower with the rest in its lowest known form. RPBE's removal energies can be far below the others'. In one test each on Si, TiN and HfO₂, relaxing the slabs in RPBE at its own volume raised them by 1, 5 and 19% (up to 0.65 eV), which closed under a fifth of that difference. A second search, twice as hard and from another seed, ended over 0.05 eV a cell above or below the first in 3 of 78 plain overlayers, and in 33 of 76 rebuilt layers. Those 33 differed by a median 3% of the mean reaction energy (0.04 eV), and four by over 10%. On the same structures and one k-point, VASP differed from our DFT code by a mean 0.7% in both 173 reaction energies (0.01 eV) and 100 removal energies (0.03 eV).", "lowest_structure_in_r²SCAN+rVV10": "The added atoms lie on the surface, and break none of its back bonds.", "reaction_energies_eV (negative is downhill)": [{"reaction": "OH(surface) + HF(g) → F(surface) + H₂O(g)", "mean_from_the_starting_surface": {"r²SCAN+rVV10": -0.46, "RPBE": -0.56, "rev-vdW-DF2": -0.43, "HSE06": -0.48}, "methods_on_its_sign": "they agree", "mean_from_1_to_2_in_the_cell": {"r²SCAN+rVV10": -0.46, "RPBE": -0.56, "rev-vdW-DF2": -0.43, "HSE06": -0.48}}, {"reaction": "OH(surface) + 1/2 F₂(g) → F(surface) + 1/2 O₂(g) + 1/2 H₂(g)", "mean_from_the_starting_surface": {"r²SCAN+rVV10": -0.79, "RPBE": -0.9, "rev-vdW-DF2": -0.72, "HSE06": -0.77}, "methods_on_its_sign": "they agree"}], "the_modified_layer": {"about": "All in r²SCAN+rVV10, as means over each group. For the surface's own atoms, two numbers are the values before and after the modification. Bonds are judged by distance. A back bond joins two of the starting surface's atoms, other than H and terminal groups, and counts as broken once it's 25% longer or another atom has gone into it. ICOHP (more negative for a stronger covalent bond, and not a bond energy) and the bond order ICOBI come from our DFT code's own, still provisional projection, and compare only between bonds of the same elements. Bader's charges are left out where their basins are in doubt. Löwdin's depend on the projection, and show only trends.", "added_atoms": [{"atoms": "2 F, bonded to 2 Hf", "height_over_those_Å": 1.26, "Bader_charge_e": -0.77, "Löwdin_charge_e": -0.46, "F–Hf": {"length_Å": 2.132, "range_Å": [2.11, 2.16], "ICOHP_eV": -3.86, "ICOBI": 0.39}}], "lowest_and_highest_added_atom_over_the_starting_top_Å": [-0.55, -0.55], "mean_distance_to_the_nearest_like_added_atom_Å": {"F": 7.26}, "the_surface's_atoms": [{"atoms": "4 Hf, bonded to 1 F of the added atoms", "rise_Å": -0.01, "Bader_charge_e": [2.7, 2.72], "change_of_Löwdin_charge_e": 0.03, "back_bonds_an_atom": {"before": 6.5, "kept": 5.5, "lost_in_the_exchange": 1.0}, "kept_back_bonds": {"to": "O", "length_Å": [2.123, 2.117], "ICOHP_eV": [-4.76, -4.83], "ICOBI": [0.584, 0.595]}}], "broken_back_bonds_in_the_cell": 0}, "levels_eV": {"about": "The edges are the highest filled and lowest empty levels on the mesh, from the vacuum over the top face. The whole slab's are often states of its untreated back, so the upper half's take only levels with a third or more of their weight above about the starting slab's middle, and can jump by 1 eV or more as a level crosses that share. They are a thin slab's, which may be surface states, and aren't the bulk's ionisation energy or electron affinity.", "edges": {"r²SCAN+rVV10": {"before": {"whole_slab": [-7.09, -2.26], "upper_half": [-7.09, -2.26]}, "after": {"whole_slab": [-7.43, -2.6], "upper_half": [-7.47, -2.6]}}, "HSE06": {"before": {"whole_slab": [-7.82, -1.85], "upper_half": [-7.85, -1.85]}, "after": {"whole_slab": [-8.18, -2.19], "upper_half": [-8.23, -2.19]}}}, "rise_of_the_vacuum_level_over_the_held_atoms'_potential": {"r²SCAN+rVV10": 0.34, "RPBE": 0.33, "rev-vdW-DF2": 0.33, "HSE06": 0.35}}, "other_structures": {"others_that_r²SCAN+rVV10_relaxed_to_within_0.01_to_0.2_eV_a_cell": 2, "some_with_other_sites_or_bonds (which needn't be the next lowest)": [{"r²SCAN+rVV10_energy_above_this_one_eV_a_cell": 0.56, "added_atoms": "2 F bonded to 2 Hf. Broken bonds of the surface's own: 1."}]}, "structure": {"about": "Relaxed in r²SCAN+rVV10, in Cartesian Å, and without its 76 deepest atoms.", "cell": [[10.179, 0.0, 0.0], [0.0, 10.368, 0.0], [0.0, 0.0, 31.0]], "added": ["F 2.92 9.04 12.92", "F 8.01 3.85 12.92"], "others": ["H 3.41 3.23 13.52", "H 8.50 8.41 13.52", "O 2.90 3.85 13.00", "O 7.99 9.03 13.00", "H 1.08 4.99 12.80", "H 6.17 10.18 12.80", "H 1.10 10.20 12.78", "H 6.19 5.02 12.78", "O 2.41 1.28 12.72", "O 7.50 6.47 12.72", "O 2.36 6.49 12.70", "O 7.45 1.30 12.70", "O 0.47 9.57 12.37", "O 5.56 4.39 12.37", "O 0.47 4.40 12.31", "O 5.56 9.59 12.31", "Hf 8.82 0.22 11.81", "Hf 3.73 5.41 11.81", "Hf 3.76 0.22 11.77", "Hf 8.84 5.41 11.77", "Hf 1.67 2.76 11.55", "Hf 6.76 7.94 11.55", "Hf 1.67 7.94 11.54", "Hf 6.76 2.76 11.54", "O 10.10 1.73 11.26", "O 5.01 6.92 11.26", "O 5.00 1.77 11.25", "O 10.09 6.95 11.25", "O 3.17 3.95 10.45", "O 8.26 9.13 10.45", "O 3.18 9.12 10.44", "O 8.27 3.94 10.44", "O 2.71 6.47 10.17", "O 7.80 1.28 10.17", "O 2.72 1.28 10.17", "O 7.81 6.46 10.17", "O 0.86 3.50 9.63", "O 5.95 8.69 9.63", "O 0.86 8.69 9.62", "O 5.95 3.51 9.62"]}, "run_times": ["r²SCAN+rVV10 relaxation of the starting surface in our DFT code, with other functionals' single points (120 atoms): 681 s on 16 vCPUs (AMD EPYC).", "r²SCAN+rVV10 relaxations of a gas in our DFT code, with other functionals' single points, 5 runs (2 to 3 atoms): 29 to 1,851 s each on 8 vCPUs (AMD EPYC).", "relaxations with the treatment undone, on the learned potential PET-MAD-S (1.6): 417 s on 16 vCPUs (AMD EPYC).", "HSE06 single points in our DFT code, from r²SCAN+rVV10's states, 2 runs (118 to 120 atoms): 49 to 62 s each on one H200.", "basin hopping on the learned potentials PET-MAD-XS and PET-MAD-S (1.6), 2 runs (118 atoms): 1,300 to 1,782 s each on 16 vCPUs (AMD EPYC, Intel Xeon).", "r²SCAN+rVV10 relaxations of a coverage's candidates in our DFT code, with other functionals' single points (118 atoms): 2,841 s on 16 vCPUs (AMD EPYC).", "relaxations with a learned potential, and not DFT, 2 runs (118 atoms): 2 s each on one shared H100.", "a look for atoms to remove, on the learned potential PET-MAD-S (1.6): 1 s on 16 vCPUs (Intel Xeon)."]}